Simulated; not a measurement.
{"material": "amorphous Y₀.₉La₀.₁O₁.₅ on GaN", "family": "amorphous insulators on GaN and silicon carbide", "design": {"channel": "GaN", "host": "Y", "guest": "La", "share": 0.1, "nitrogen": 0}, "what": "one periodic stack of amorphous Y₀.₉La₀.₁O₁.₅ and GaN(0001), with two interfaces", "formula": "Ga120La4Y36H18N120O69", "method": "Quenched from the melt with the learned potential PET-MAD, and partly relaxed in r²SCAN with the channel's inner planes held. The barriers use this stack's line-up, HSE06 edges for the channel, and dielectric-dependent PBE0 edges for the vibrating glass. The channel is two mirrored halves, whose backs are capped with hydrogen and face each other across a gap.", "check_against_measurements": {"summary": "Barriers for holes were compared with 18 photoemission values from three groups, mostly of simple oxides on GaN. A change of insulator within one group's values was 0.63 eV off, against 1.03 eV for predicting no change, but among the metal oxides alone it was hardly better than predicting no change. Barriers for electrons failed the same check (1.6 eV off, no better than no change), and oxynitrides, the interface's own dipole and the other properties are unchecked.", "properties": {"barrier for holes": {"bar": "missed, with an error in a change of 0.63 eV, where 0.5 was allowed and predicting no change gives 1.03", "least_change_taken_as_resolved": "0.65 eV"}}, "failed": {"barrier for electrons": "an error in a change of 1.63 eV, against a bar of 0.50 and 1.60 for predicting no change"}}, "known_limit": "Against 12 measured cases on GaN and SiC, ten of this method's conduction edges were within about 0.8 eV, as often high as low. MgO's was about 3 eV too low, and that of an oxide of Al and Ti 1.5 eV too high. So a change in the barrier for electrons between insulators was no better than predicting none.", "caveats": ["By our own rule, a cell is partly crystallised if its cations' strongest Bragg peak is over half a perfect crystal's. Glassy ones have 0.15 to 0.4 of it, and some lie between.", "The hybrid's gaps of these glasses can miss those of real films by about 2 eV either way. Silica's is 9.9 eV against a measured 8.9 (Afanas'ev and Stesmans, 2000), and MgO's barriers on GaN are 2.3 eV for holes and 0.1 for electrons, against a measured 1.2 and 2.8 (Supardan and colleagues, 2019)."], "quench_ps": 13.8, "partly_crystallised": false, "strongest_bragg_peak_of_the_cations": 0.269, "barriers_ev": {"electrons": 1.045, "holes": 1.363}, "r2scan_gap_at_one_k_point_ev": 2.283, "largest_force_left_ev_angstrom": 0.07, "structure_from_learned_potential": {"lattice_angstrom": [[9.567, 5.524, 0.0], [-9.567, 5.524, 0.0], [0.0, 0.0, 45.987]], "sites_fractional": [["Ga", 0.007, 0.5031, 0.6098], ["Ga", 0.1615, 0.8299, 0.6085], ["Ga", 0.0027, 0.9999, 0.6107], ["Ga", 0.1703, 0.3332, 0.6096], ["Ga", 0.3388, 0.6753, 0.61], ["Ga", 0.3392, 0.1626, 0.6115], ["Ga", 0.5011, 0.502, 0.6074], ["Ga", 0.6702, 0.8293, 0.6092], ["Ga", 0.5049, 0.0018, 0.6095], ["Ga", 0.6741, 0.3362, 0.6103], ["Ga", 0.8324, 0.665, 0.6116], ["Ga", 0.8355, 0.1648, 0.6128], ["N", 0.1701, 0.6685, 0.5951], ["N", 0.3348, 0.9971, 0.5965], ["N", 0.1732, 0.1665, 0.5971], ["N", 0.3325, 0.5033, 0.5959], ["N", 0.5066, 0.8367, 0.5957], ["N", 0.5034, 0.3321, 0.5968], ["N", 0.6695, 0.6649, 0.5949], ["N", 0.8362, 0.0007, 0.5968], ["N", 0.6723, 0.1683, 0.5966], ["N", 0.8387, 0.5026, 0.5966], ["N", 0.9961, 0.8321, 0.5958], ["N", 0.0009, 0.3304, 0.5972], ["Ga", 0.167, 0.6666, 0.5533], ["Ga", 0.3336, 0.9998, 0.5538], ["Ga", 0.1678, 0.1666, 0.5541], ["Ga", 0.3327, 0.5008, 0.5535], ["Ga", 0.5008, 0.8337, 0.5535], ["Ga", 0.5003, 0.3323, 0.5539], ["Ga", 0.6677, 0.6669, 0.5531], ["Ga", 0.8341, 0.0006, 0.5542], ["Ga", 0.6683, 0.167, 0.554], ["Ga", 0.8339, 0.501, 0.554], ["Ga", 0.9988, 0.8329, 0.5537], ["Ga", 0.9994, 0.3326, 0.5542], ["N", 0.0, 0.5, 0.5397], ["N", 0.1667, 0.8333, 0.5397], ["N", 0.0, 0.0, 0.5397], ["N", 0.1667, 0.3333, 0.5397], ["N", 0.3333, 0.6667, 0.5397], ["N", 0.3333, 0.1667, 0.5397], ["N", 0.5, 0.5, 0.5397], ["N", 0.6667, 0.8333, 0.5397], ["N", 0.5, 0.0, 0.5397], ["N", 0.6667, 0.3333, 0.5397], ["N", 0.8333, 0.6667, 0.5397], ["N", 0.8333, 0.1667, 0.5397], ["Ga", 0.0, 0.5, 0.4972], ["Ga", 0.1667, 0.8333, 0.4972], ["Ga", 0.0, 0.0, 0.4972], ["Ga", 0.1667, 0.3333, 0.4972], ["Ga", 0.3333, 0.6667, 0.4972], ["Ga", 0.3333, 0.1667, 0.4972], ["Ga", 0.5, 0.5, 0.4972], ["Ga", 0.6667, 0.8333, 0.4972], ["Ga", 0.5, 0.0, 0.4972], ["Ga", 0.6667, 0.3333, 0.4972], ["Ga", 0.8333, 0.6667, 0.4972], ["Ga", 0.8333, 0.1667, 0.4972], ["N", 0.1667, 0.6667, 0.4832], ["N", 0.3333, 1.0, 0.4832], ["N", 0.1667, 0.1667, 0.4832], ["N", 0.3333, 0.5, 0.4832], ["N", 0.5, 0.8333, 0.4832], ["N", 0.5, 0.3333, 0.4832], ["N", 0.6667, 0.6667, 0.4832], ["N", 0.8333, 1.0, 0.4832], ["N", 0.6667, 0.1667, 0.4832], ["N", 0.8333, 0.5, 0.4832], ["N", 0.0, 0.8333, 0.4832], ["N", 1.0, 0.3333, 0.4832], ["Ga", 0.1667, 0.6667, 0.4407], ["Ga", 0.3333, 1.0, 0.4407], ["Ga", 0.1667, 0.1667, 0.4407], ["Ga", 0.3333, 0.5, 0.4407], ["Ga", 0.5, 0.8333, 0.4407], ["Ga", 0.5, 0.3333, 0.4407], ["Ga", 0.6667, 0.6667, 0.4407], ["Ga", 0.8333, 1.0, 0.4407], ["Ga", 0.6667, 0.1667, 0.4407], ["Ga", 0.8333, 0.5, 0.4407], ["Ga", 0.0, 0.8333, 0.4407], ["Ga", 1.0, 0.3333, 0.4407], ["N", 0.0, 0.5, 0.4268], ["N", 0.1667, 0.8333, 0.4268], ["N", 0.0, 0.0, 0.4268], ["N", 0.1667, 0.3333, 0.4268], ["N", 0.3333, 0.6667, 0.4268], ["N", 0.3333, 0.1667, 0.4268], ["N", 0.5, 0.5, 0.4268], ["N", 0.6667, 0.8333, 0.4268], ["N", 0.5, 0.0, 0.4268], ["N", 0.6667, 0.3333, 0.4268], ["N", 0.8333, 0.6667, 0.4268], ["N", 0.8333, 0.1667, 0.4268], ["Ga", 0.0, 0.5, 0.3842], ["Ga", 0.1667, 0.8333, 0.3842], ["Ga", 0.0, 0.0, 0.3842], ["Ga", 0.1667, 0.3333, 0.3842], ["Ga", 0.3333, 0.6667, 0.3842], ["Ga", 0.3333, 0.1667, 0.3842], ["Ga", 0.5, 0.5, 0.3842], ["Ga", 0.6667, 0.8333, 0.3842], ["Ga", 0.5, 0.0, 0.3842], ["Ga", 0.6667, 0.3333, 0.3842], ["Ga", 0.8333, 0.6667, 0.3842], ["Ga", 0.8333, 0.1667, 0.3842], ["N", 0.1667, 0.6667, 0.3703], ["N", 0.3333, 1.0, 0.3703], ["N", 0.1667, 0.1667, 0.3703], ["N", 0.3333, 0.5, 0.3703], ["N", 0.5, 0.8333, 0.3703], ["N", 0.5, 0.3333, 0.3703], ["N", 0.6667, 0.6667, 0.3703], ["N", 0.8333, 1.0, 0.3703], ["N", 0.6667, 0.1667, 0.3703], ["N", 0.8333, 0.5, 0.3703], ["N", 0.0, 0.8333, 0.3703], ["N", 1.0, 0.3333, 0.3703], ["H", 0.3333, 1.0, 0.3481], ["H", 0.1667, 0.1667, 0.3481], ["H", 0.3333, 0.5, 0.3481], ["H", 0.5, 0.8333, 0.3481], ["H", 0.6667, 0.6667, 0.3481], ["H", 0.6667, 0.1667, 0.3481], ["H", 0.8333, 0.5, 0.3481], ["H", 0.0, 0.8333, 0.3481], ["H", 1.0, 0.3333, 0.3481], ["Ga", 0.0001, 0.4996, 0.9965], ["Ga", 0.1708, 0.8354, 0.9978], ["Ga", 0.0012, 0.9971, 0.9996], ["Ga", 0.1662, 0.333, 0.9986], ["Ga", 0.3329, 0.668, 0.9973], ["Ga", 0.3351, 0.167, 0.0075], ["Ga", 0.5011, 0.5031, 0.0019], ["Ga", 0.6684, 0.8338, 0.0073], ["Ga", 0.5065, 0.0049, 0.9985], ["Ga", 0.6687, 0.3343, 0.0002], ["Ga", 0.8405, 0.6686, 0.9998], ["Ga", 0.834, 0.1662, 0.9992], ["N", 0.1678, 0.6676, 0.0124], ["N", 0.3381, 0.001, 0.014], ["N", 0.1669, 0.1668, 0.014], ["N", 0.3315, 0.5013, 0.0134], ["N", 0.5, 0.8338, 0.0134], ["N", 0.501, 0.3354, 0.015], ["N", 0.6715, 0.6681, 0.015], ["N", 0.8364, 0.0005, 0.0146], ["N", 0.6694, 0.1678, 0.0143], ["N", 0.8356, 0.5002, 0.0138], ["N", 0.006, 0.8352, 0.014], ["N", 0.001, 0.333, 0.013], ["Ga", 0.1659, 0.6659, 0.0551], ["Ga", 0.3334, 0.9977, 0.0569], ["Ga", 0.1652, 0.1672, 0.057], ["Ga", 0.3322, 0.5004, 0.0559], ["Ga", 0.4979, 0.8328, 0.0567], ["Ga", 0.5019, 0.3347, 0.0576], ["Ga", 0.6682, 0.6658, 0.0576], ["Ga", 0.8353, 0.002, 0.0572], ["Ga", 0.6672, 0.1666, 0.0562], ["Ga", 0.8347, 0.4999, 0.0559], ["Ga", 0.0012, 0.8334, 0.0561], ["Ga", 0.0002, 0.3342, 0.0555], ["N", 0.0, 0.5, 0.0704], ["N", 0.1667, 0.8333, 0.0704], ["N", 0.0, 0.0, 0.0704], ["N", 0.1667, 0.3333, 0.0704], ["N", 0.3333, 0.6667, 0.0704], ["N", 0.3333, 0.1667, 0.0704], ["N", 0.5, 0.5, 0.0704], ["N", 0.6667, 0.8333, 0.0704], ["N", 0.5, 0.0, 0.0704], ["N", 0.6667, 0.3333, 0.0704], ["N", 0.8333, 0.6667, 0.0704], ["N", 0.8333, 0.1667, 0.0704], ["Ga", 0.0, 0.5, 0.113], ["Ga", 0.1667, 0.8333, 0.113], ["Ga", 0.0, 0.0, 0.113], ["Ga", 0.1667, 0.3333, 0.113], ["Ga", 0.3333, 0.6667, 0.113], ["Ga", 0.3333, 0.1667, 0.113], ["Ga", 0.5, 0.5, 0.113], ["Ga", 0.6667, 0.8333, 0.113], ["Ga", 0.5, 0.0, 0.113], ["Ga", 0.6667, 0.3333, 0.113], ["Ga", 0.8333, 0.6667, 0.113], ["Ga", 0.8333, 0.1667, 0.113], ["N", 0.1667, 0.6667, 0.1269], ["N", 0.3333, 1.0, 0.1269], ["N", 0.1667, 0.1667, 0.1269], ["N", 0.3333, 0.5, 0.1269], ["N", 0.5, 0.8333, 0.1269], ["N", 0.5, 0.3333, 0.1269], ["N", 0.6667, 0.6667, 0.1269], ["N", 0.8333, 1.0, 0.1269], ["N", 0.6667, 0.1667, 0.1269], ["N", 0.8333, 0.5, 0.1269], ["N", 0.0, 0.8333, 0.1269], ["N", 1.0, 0.3333, 0.1269], ["Ga", 0.1667, 0.6667, 0.1694], ["Ga", 0.3333, 1.0, 0.1694], ["Ga", 0.1667, 0.1667, 0.1694], ["Ga", 0.3333, 0.5, 0.1694], ["Ga", 0.5, 0.8333, 0.1694], ["Ga", 0.5, 0.3333, 0.1694], ["Ga", 0.6667, 0.6667, 0.1694], ["Ga", 0.8333, 1.0, 0.1694], ["Ga", 0.6667, 0.1667, 0.1694], ["Ga", 0.8333, 0.5, 0.1694], ["Ga", 0.0, 0.8333, 0.1694], ["Ga", 1.0, 0.3333, 0.1694], ["N", 0.0, 0.5, 0.1833], ["N", 0.1667, 0.8333, 0.1833], ["N", 0.0, 0.0, 0.1833], ["N", 0.1667, 0.3333, 0.1833], ["N", 0.3333, 0.6667, 0.1833], ["N", 0.3333, 0.1667, 0.1833], ["N", 0.5, 0.5, 0.1833], ["N", 0.6667, 0.8333, 0.1833], ["N", 0.5, 0.0, 0.1833], ["N", 0.6667, 0.3333, 0.1833], ["N", 0.8333, 0.6667, 0.1833], ["N", 0.8333, 0.1667, 0.1833], ["Ga", 0.0, 0.5, 0.2259], ["Ga", 0.1667, 0.8333, 0.2259], ["Ga", 0.0, 0.0, 0.2259], ["Ga", 0.1667, 0.3333, 0.2259], ["Ga", 0.3333, 0.6667, 0.2259], ["Ga", 0.3333, 0.1667, 0.2259], ["Ga", 0.5, 0.5, 0.2259], ["Ga", 0.6667, 0.8333, 0.2259], ["Ga", 0.5, 0.0, 0.2259], ["Ga", 0.6667, 0.3333, 0.2259], ["Ga", 0.8333, 0.6667, 0.2259], ["Ga", 0.8333, 0.1667, 0.2259], ["N", 0.1667, 0.6667, 0.2398], ["N", 0.3333, 1.0, 0.2398], ["N", 0.1667, 0.1667, 0.2398], ["N", 0.3333, 0.5, 0.2398], ["N", 0.5, 0.8333, 0.2398], ["N", 0.5, 0.3333, 0.2398], ["N", 0.6667, 0.6667, 0.2398], ["N", 0.8333, 1.0, 0.2398], ["N", 0.6667, 0.1667, 0.2398], ["N", 0.8333, 0.5, 0.2398], ["N", 0.0, 0.8333, 0.2398], ["N", 1.0, 0.3333, 0.2398], ["H", 0.3333, 1.0, 0.262], ["H", 0.1667, 0.1667, 0.262], ["H", 0.3333, 0.5, 0.262], ["H", 0.5, 0.8333, 0.262], ["H", 0.6667, 0.6667, 0.262], ["H", 0.6667, 0.1667, 0.262], ["H", 0.8333, 0.5, 0.262], ["H", 0.0, 0.8333, 0.262], ["H", 1.0, 0.3333, 0.262], ["Y", 0.6562, 0.9603, 0.6742], ["O", 0.1709, 0.3209, 0.9584], ["O", 0.3329, 0.7186, 0.8419], ["Y", 0.6353, 0.6337, 0.6784], ["O", 0.0941, 0.673, 0.8042], ["O", 0.8175, 0.6586, 0.652], ["O", 0.1723, 0.9071, 0.7074], ["O", 0.1965, 0.8608, 0.9588], ["O", 0.5137, 0.0118, 0.6504], ["O", 0.685, 0.3691, 0.9043], ["Y", 0.5685, 0.0977, 0.7498], ["Y", 0.8722, 0.4442, 0.6807], ["O", 0.1363, 0.221, 0.764], ["O", 0.9529, 0.9844, 0.7139], ["Y", 0.4999, 0.2674, 0.8025], ["O", 0.6221, 0.6637, 0.8475], ["La", 0.9661, 0.2967, 0.748], ["Y", 0.2089, 0.5248, 0.6748], ["O", 0.0081, 0.0066, 0.6509], ["O", 0.3824, 0.1141, 0.7623], ["O", 0.1364, 0.8275, 0.6479], ["O", 0.4899, 0.5102, 0.6469], ["Y", 0.918, 0.2439, 0.8603], ["O", 0.4659, 0.4512, 0.9017], ["Y", 0.3069, 0.8663, 0.6745], ["Y", 0.5516, 0.1964, 0.6797], ["O", 0.5443, 0.3152, 0.8481], ["O", 0.218, 0.4998, 0.8977], ["O", 0.3541, 0.4933, 0.8179], ["Y", 0.6696, 0.516, 0.9358], ["O", 0.2182, 0.2406, 0.7088], ["O", 0.5235, 0.0239, 0.8081], ["Y", 0.4298, 0.7453, 0.7285], ["O", 0.9367, 0.9938, 0.8974], ["O", 0.2628, 0.1404, 0.8165], ["Y", 0.7106, 0.4619, 0.7425], ["O", 0.3322, 0.8216, 0.7638], ["O", 0.346, 0.6782, 0.9571], ["Y", 0.3995, 0.5803, 0.8656], ["O", 0.7476, 0.0558, 0.7563], ["La", 0.0111, 0.8442, 0.9272], ["O", 0.8857, 0.6167, 0.7078], ["Y", 0.2858, 0.9473, 0.7977], ["O", 0.5051, 0.424, 0.7717], ["Y", 0.4863, 0.9444, 0.8585], ["Y", 0.1787, 0.2791, 0.8096], ["Y", 0.1288, 0.7129, 0.8538], ["O", 0.9455, 0.4709, 0.8555], ["O", 0.5503, 0.4024, 0.702], ["Y", 0.4532, 0.2376, 0.8904], ["O", 0.235, 0.0905, 0.9], ["O", 0.7062, 0.2722, 0.7158], ["La", 0.738, 0.53, 0.8638], ["O", 0.6494, 0.3287, 0.9612], ["O", 0.3686, 0.1633, 0.6525], ["Y", 0.9887, 0.8336, 0.6775], ["O", 0.7654, 0.5501, 0.8121], ["O", 0.2805, 0.9372, 0.8474], ["O", 0.1789, 0.3306, 0.6509], ["O", 0.7928, 0.8761, 0.798], ["O", 0.997, 0.4921, 0.9574], ["Y", 0.3406, 0.4933, 0.9353], ["Y", 0.891, 0.4488, 0.8045], ["Y", 0.0309, 0.4983, 0.9132], ["O", 0.2329, 0.6888, 0.7053], ["Y", 0.7814, 0.8716, 0.7461], ["O", 0.0124, 0.358, 0.7002], ["O", 0.7715, 0.6763, 0.7606], ["O", 0.9269, 0.4828, 0.7575], ["O", 0.6408, 0.8054, 0.7089], ["O", 0.728, 0.0309, 0.8532], ["Y", 0.7324, 0.8418, 0.8789], ["O", 0.2064, 0.4979, 0.76], ["La", 0.0928, 0.7043, 0.7414], ["O", 0.0867, 0.2088, 0.8516], ["Y", 0.304, 0.6512, 0.7949], ["O", 0.5145, 0.0077, 0.9591], ["O", 0.6983, 0.3363, 0.6505], ["Y", 0.3614, 0.3334, 0.6731], ["O", 0.9809, 0.8051, 0.8482], ["Y", 0.1279, 0.0332, 0.8604], ["O", 0.0893, 0.8916, 0.7712], ["O", 0.5063, 0.7065, 0.7698], ["Y", 0.0158, 0.1648, 0.6795], ["Y", 0.7355, 0.0393, 0.8046], ["O", 0.6665, 0.8094, 0.6491], ["O", 0.8237, 0.142, 0.96], ["Y", 0.3533, 0.8534, 0.9308], ["Y", 0.5959, 0.6181, 0.7988], ["O", 0.9988, 0.9982, 0.9604], ["O", 0.8321, 0.1444, 0.6543], ["O", 0.0317, 0.5119, 0.6493], ["O", 0.1356, 0.7275, 0.9022], ["Y", 0.3345, 0.4098, 0.7428], ["O", 0.5157, 0.7913, 0.8897], ["O", 0.9247, 0.26, 0.8079], ["O", 0.3419, 0.7103, 0.6495], ["O", 0.6819, 0.2927, 0.7784], ["Y", 0.6833, 0.19, 0.9323], ["Y", 0.9216, 0.774, 0.8017], ["O", 0.8959, 0.2627, 0.9064], ["O", 0.8462, 0.6763, 0.9605], ["O", 0.3886, 0.5438, 0.704], ["O", 0.5113, 0.5179, 0.9629], ["Y", 0.1705, 0.061, 0.7383], ["Y", 0.9913, 0.154, 0.9328], ["O", 0.4998, 0.057, 0.8999], ["O", 0.4999, 0.9728, 0.7074], ["O", 0.7807, 0.6887, 0.9022]]}, "structure_after_r2scan": {"lattice_angstrom": [[9.567, 5.524, 0.0], [-9.567, 5.524, 0.0], [0.0, 0.0, 45.987]], "sites_fractional": [["Ga", 0.0027, 0.5026, 0.6097], ["Ga", 0.1592, 0.831, 0.6082], ["Ga", 0.0014, 0.0021, 0.61], ["Ga", 0.1674, 0.3337, 0.61], ["Ga", 0.3364, 0.6753, 0.6109], ["Ga", 0.3367, 0.1648, 0.6119], ["Ga", 0.4989, 0.5021, 0.6085], ["Ga", 0.6699, 0.8292, 0.6095], ["Ga", 0.5008, 0.0013, 0.6095], ["Ga", 0.6709, 0.3356, 0.6098], ["Ga", 0.8307, 0.6643, 0.6107], ["Ga", 0.8305, 0.1627, 0.6127], ["N", 0.1679, 0.6685, 0.5954], ["N", 0.3323, 0.9988, 0.5965], ["N", 0.172, 0.1687, 0.5969], ["N", 0.3307, 0.5039, 0.5964], ["N", 0.5048, 0.8363, 0.5963], ["N", 0.5012, 0.3331, 0.5968], ["N", 0.6668, 0.6641, 0.595], ["N", 0.8338, 0.0008, 0.5964], ["N", 0.6687, 0.1674, 0.5965], ["N", 0.8358, 0.5015, 0.596], ["N", 0.9938, 0.8329, 0.5955], ["N", 0.9975, 0.3299, 0.5975], ["Ga", 0.1671, 0.6668, 0.5535], ["Ga", 0.3333, 0.0003, 0.5539], ["Ga", 0.1678, 0.1669, 0.5542], ["Ga", 0.3326, 0.5009, 0.5539], ["Ga", 0.5006, 0.8335, 0.5539], ["Ga", 0.5, 0.3329, 0.5541], ["Ga", 0.6673, 0.6666, 0.5533], ["Ga", 0.8334, 0.0005, 0.5541], ["Ga", 0.6677, 0.1668, 0.554], ["Ga", 0.8338, 0.5007, 0.5538], ["Ga", 0.9983, 0.8331, 0.5535], ["Ga", 0.999, 0.3322, 0.5544], ["N", 0.0, 0.5, 0.5397], ["N", 0.1667, 0.8333, 0.5397], ["N", 0.0, 0.0, 0.5397], ["N", 0.1667, 0.3333, 0.5397], ["N", 0.3333, 0.6667, 0.5397], ["N", 0.3333, 0.1667, 0.5397], ["N", 0.5, 0.5, 0.5397], ["N", 0.6667, 0.8333, 0.5397], ["N", 0.5, 0.0, 0.5397], ["N", 0.6667, 0.3333, 0.5397], ["N", 0.8333, 0.6667, 0.5397], ["N", 0.8333, 0.1667, 0.5397], ["Ga", 0.0, 0.5, 0.4972], ["Ga", 0.1667, 0.8333, 0.4972], ["Ga", 0.0, 0.0, 0.4972], ["Ga", 0.1667, 0.3333, 0.4972], ["Ga", 0.3333, 0.6667, 0.4972], ["Ga", 0.3333, 0.1667, 0.4972], ["Ga", 0.5, 0.5, 0.4972], ["Ga", 0.6667, 0.8333, 0.4972], ["Ga", 0.5, 0.0, 0.4972], ["Ga", 0.6667, 0.3333, 0.4972], ["Ga", 0.8333, 0.6667, 0.4972], ["Ga", 0.8333, 0.1667, 0.4972], ["N", 0.1667, 0.6667, 0.4832], ["N", 0.3333, 1.0, 0.4832], ["N", 0.1667, 0.1667, 0.4832], ["N", 0.3333, 0.5, 0.4832], ["N", 0.5, 0.8333, 0.4832], ["N", 0.5, 0.3333, 0.4832], ["N", 0.6667, 0.6667, 0.4832], ["N", 0.8333, 1.0, 0.4832], ["N", 0.6667, 0.1667, 0.4832], ["N", 0.8333, 0.5, 0.4832], ["N", 0.0, 0.8333, 0.4832], ["N", 1.0, 0.3333, 0.4832], ["Ga", 0.1667, 0.6667, 0.4407], ["Ga", 0.3333, 1.0, 0.4407], ["Ga", 0.1667, 0.1667, 0.4407], ["Ga", 0.3333, 0.5, 0.4407], ["Ga", 0.5, 0.8333, 0.4407], ["Ga", 0.5, 0.3333, 0.4407], ["Ga", 0.6667, 0.6667, 0.4407], ["Ga", 0.8333, 1.0, 0.4407], ["Ga", 0.6667, 0.1667, 0.4407], ["Ga", 0.8333, 0.5, 0.4407], ["Ga", 0.0, 0.8333, 0.4407], ["Ga", 1.0, 0.3333, 0.4407], ["N", 0.0, 0.5, 0.4268], ["N", 0.1667, 0.8333, 0.4268], ["N", 0.0, 0.0, 0.4268], ["N", 0.1667, 0.3333, 0.4268], ["N", 0.3333, 0.6667, 0.4268], ["N", 0.3333, 0.1667, 0.4268], ["N", 0.5, 0.5, 0.4268], ["N", 0.6667, 0.8333, 0.4268], ["N", 0.5, 0.0, 0.4268], ["N", 0.6667, 0.3333, 0.4268], ["N", 0.8333, 0.6667, 0.4268], ["N", 0.8333, 0.1667, 0.4268], ["Ga", 0.0, 0.5, 0.3842], ["Ga", 0.1667, 0.8333, 0.3842], ["Ga", 0.0, 0.0, 0.3842], ["Ga", 0.1667, 0.3333, 0.3842], ["Ga", 0.3333, 0.6667, 0.3842], ["Ga", 0.3333, 0.1667, 0.3842], ["Ga", 0.5, 0.5, 0.3842], ["Ga", 0.6667, 0.8333, 0.3842], ["Ga", 0.5, 0.0, 0.3842], ["Ga", 0.6667, 0.3333, 0.3842], ["Ga", 0.8333, 0.6667, 0.3842], ["Ga", 0.8333, 0.1667, 0.3842], ["N", 0.1667, 0.6667, 0.3703], ["N", 0.3333, 1.0, 0.3703], ["N", 0.1667, 0.1667, 0.3703], ["N", 0.3333, 0.5, 0.3703], ["N", 0.5, 0.8333, 0.3703], ["N", 0.5, 0.3333, 0.3703], ["N", 0.6667, 0.6667, 0.3703], ["N", 0.8333, 1.0, 0.3703], ["N", 0.6667, 0.1667, 0.3703], ["N", 0.8333, 0.5, 0.3703], ["N", 0.0, 0.8333, 0.3703], ["N", 1.0, 0.3333, 0.3703], ["H", 0.3333, 1.0, 0.3481], ["H", 0.1667, 0.1667, 0.3481], ["H", 0.3333, 0.5, 0.3481], ["H", 0.5, 0.8333, 0.3481], ["H", 0.6667, 0.6667, 0.3481], ["H", 0.6667, 0.1667, 0.3481], ["H", 0.8333, 0.5, 0.3481], ["H", 0.0, 0.8333, 0.3481], ["H", 1.0, 0.3333, 0.3481], ["Ga", 0.9985, 0.4981, 0.9969], ["Ga", 0.167, 0.8339, 0.9975], ["Ga", 0.9988, 0.9964, 0.9991], ["Ga", 0.163, 0.3308, 0.9984], ["Ga", 0.3306, 0.6669, 0.9976], ["Ga", 0.3336, 0.1661, 0.0071], ["Ga", 0.4974, 0.501, 0.0017], ["Ga", 0.667, 0.8332, 0.007], ["Ga", 0.5032, 0.0026, 0.9983], ["Ga", 0.6671, 0.3331, 0.0003], ["Ga", 0.8373, 0.6666, 0.9993], ["Ga", 0.8309, 0.1648, 0.9988], ["N", 0.1658, 0.6671, 0.0126], ["N", 0.3352, 0.9993, 0.0138], ["N", 0.1651, 0.1654, 0.0138], ["N", 0.3285, 0.4997, 0.0135], ["N", 0.4985, 0.8328, 0.0134], ["N", 0.4996, 0.3346, 0.015], ["N", 0.6685, 0.6665, 0.0146], ["N", 0.8346, 0.0001, 0.0144], ["N", 0.6665, 0.166, 0.0141], ["N", 0.8341, 0.4994, 0.0138], ["N", 0.0023, 0.8337, 0.0137], ["N", 0.9982, 0.3309, 0.0131], ["Ga", 0.1657, 0.6661, 0.0551], ["Ga", 0.3332, 0.9976, 0.0566], ["Ga", 0.1649, 0.167, 0.0568], ["Ga", 0.3315, 0.5001, 0.0558], ["Ga", 0.4976, 0.8329, 0.0565], ["Ga", 0.5017, 0.3346, 0.0574], ["Ga", 0.6679, 0.6657, 0.0572], ["Ga", 0.8352, 0.0021, 0.057], ["Ga", 0.6669, 0.1666, 0.056], ["Ga", 0.8346, 0.5001, 0.0558], ["Ga", 0.0007, 0.8332, 0.0558], ["Ga", 0.9997, 0.3338, 0.0554], ["N", 0.0, 0.5, 0.0704], ["N", 0.1667, 0.8333, 0.0704], ["N", 0.0, 0.0, 0.0704], ["N", 0.1667, 0.3333, 0.0704], ["N", 0.3333, 0.6667, 0.0704], ["N", 0.3333, 0.1667, 0.0704], ["N", 0.5, 0.5, 0.0704], ["N", 0.6667, 0.8333, 0.0704], ["N", 0.5, 0.0, 0.0704], ["N", 0.6667, 0.3333, 0.0704], ["N", 0.8333, 0.6667, 0.0704], ["N", 0.8333, 0.1667, 0.0704], ["Ga", 0.0, 0.5, 0.113], ["Ga", 0.1667, 0.8333, 0.113], ["Ga", 0.0, 0.0, 0.113], ["Ga", 0.1667, 0.3333, 0.113], ["Ga", 0.3333, 0.6667, 0.113], ["Ga", 0.3333, 0.1667, 0.113], ["Ga", 0.5, 0.5, 0.113], ["Ga", 0.6667, 0.8333, 0.113], ["Ga", 0.5, 0.0, 0.113], ["Ga", 0.6667, 0.3333, 0.113], ["Ga", 0.8333, 0.6667, 0.113], ["Ga", 0.8333, 0.1667, 0.113], ["N", 0.1667, 0.6667, 0.1269], ["N", 0.3333, 1.0, 0.1269], ["N", 0.1667, 0.1667, 0.1269], ["N", 0.3333, 0.5, 0.1269], ["N", 0.5, 0.8333, 0.1269], ["N", 0.5, 0.3333, 0.1269], ["N", 0.6667, 0.6667, 0.1269], ["N", 0.8333, 1.0, 0.1269], ["N", 0.6667, 0.1667, 0.1269], ["N", 0.8333, 0.5, 0.1269], ["N", 0.0, 0.8333, 0.1269], ["N", 1.0, 0.3333, 0.1269], ["Ga", 0.1667, 0.6667, 0.1694], ["Ga", 0.3333, 1.0, 0.1694], ["Ga", 0.1667, 0.1667, 0.1694], ["Ga", 0.3333, 0.5, 0.1694], ["Ga", 0.5, 0.8333, 0.1694], ["Ga", 0.5, 0.3333, 0.1694], ["Ga", 0.6667, 0.6667, 0.1694], ["Ga", 0.8333, 1.0, 0.1694], ["Ga", 0.6667, 0.1667, 0.1694], ["Ga", 0.8333, 0.5, 0.1694], ["Ga", 0.0, 0.8333, 0.1694], ["Ga", 1.0, 0.3333, 0.1694], ["N", 0.0, 0.5, 0.1833], ["N", 0.1667, 0.8333, 0.1833], ["N", 0.0, 0.0, 0.1833], ["N", 0.1667, 0.3333, 0.1833], ["N", 0.3333, 0.6667, 0.1833], ["N", 0.3333, 0.1667, 0.1833], ["N", 0.5, 0.5, 0.1833], ["N", 0.6667, 0.8333, 0.1833], ["N", 0.5, 0.0, 0.1833], ["N", 0.6667, 0.3333, 0.1833], ["N", 0.8333, 0.6667, 0.1833], ["N", 0.8333, 0.1667, 0.1833], ["Ga", 0.0, 0.5, 0.2259], ["Ga", 0.1667, 0.8333, 0.2259], ["Ga", 0.0, 0.0, 0.2259], ["Ga", 0.1667, 0.3333, 0.2259], ["Ga", 0.3333, 0.6667, 0.2259], ["Ga", 0.3333, 0.1667, 0.2259], ["Ga", 0.5, 0.5, 0.2259], ["Ga", 0.6667, 0.8333, 0.2259], ["Ga", 0.5, 0.0, 0.2259], ["Ga", 0.6667, 0.3333, 0.2259], ["Ga", 0.8333, 0.6667, 0.2259], ["Ga", 0.8333, 0.1667, 0.2259], ["N", 0.1667, 0.6667, 0.2398], ["N", 0.3333, 1.0, 0.2398], ["N", 0.1667, 0.1667, 0.2398], ["N", 0.3333, 0.5, 0.2398], ["N", 0.5, 0.8333, 0.2398], ["N", 0.5, 0.3333, 0.2398], ["N", 0.6667, 0.6667, 0.2398], ["N", 0.8333, 1.0, 0.2398], ["N", 0.6667, 0.1667, 0.2398], ["N", 0.8333, 0.5, 0.2398], ["N", 0.0, 0.8333, 0.2398], ["N", 1.0, 0.3333, 0.2398], ["H", 0.3333, 1.0, 0.262], ["H", 0.1667, 0.1667, 0.262], ["H", 0.3333, 0.5, 0.262], ["H", 0.5, 0.8333, 0.262], ["H", 0.6667, 0.6667, 0.262], ["H", 0.6667, 0.1667, 0.262], ["H", 0.8333, 0.5, 0.262], ["H", 0.0, 0.8333, 0.262], ["H", 1.0, 0.3333, 0.262], ["Y", 0.6415, 0.9499, 0.6741], ["O", 0.1632, 0.316, 0.9584], ["O", 0.2973, 0.705, 0.8426], ["Y", 0.6421, 0.6309, 0.6791], ["O", 0.0625, 0.6717, 0.804], ["O", 0.8179, 0.6526, 0.651], ["O", 0.1566, 0.9067, 0.707], ["O", 0.1837, 0.8572, 0.9583], ["O", 0.5029, 0.0084, 0.6502], ["O", 0.6595, 0.3552, 0.904], ["Y", 0.5363, 0.0849, 0.7503], ["Y", 0.8561, 0.4557, 0.6803], ["O", 0.083, 0.1921, 0.7627], ["O", 0.9329, 0.9808, 0.7111], ["Y", 0.4622, 0.2533, 0.8026], ["O", 0.5919, 0.6539, 0.8471], ["La", 0.9152, 0.2797, 0.7471], ["Y", 0.1895, 0.5214, 0.6754], ["O", 0.007, 0.0149, 0.6499], ["O", 0.3504, 0.098, 0.763], ["O", 0.1312, 0.8319, 0.6473], ["O", 0.4887, 0.5107, 0.6479], ["Y", 0.8805, 0.2301, 0.8601], ["O", 0.4485, 0.4438, 0.9009], ["Y", 0.2941, 0.8642, 0.6752], ["Y", 0.543, 0.1938, 0.679], ["O", 0.507, 0.2957, 0.8485], ["O", 0.1958, 0.4854, 0.8989], ["O", 0.3218, 0.4785, 0.8189], ["Y", 0.6566, 0.5081, 0.9357], ["O", 0.2048, 0.2384, 0.7098], ["O", 0.4874, 0.0039, 0.8079], ["Y", 0.4129, 0.7426, 0.7281], ["O", 0.9076, 0.985, 0.8975], ["O", 0.2244, 0.13, 0.8148], ["Y", 0.6782, 0.4516, 0.7432], ["O", 0.3026, 0.8063, 0.7638], ["O", 0.3406, 0.6761, 0.9575], ["Y", 0.3699, 0.5666, 0.8654], ["O", 0.7092, 0.0333, 0.7559], ["La", 0.995, 0.8406, 0.9263], ["O", 0.8588, 0.6274, 0.7069], ["Y", 0.2501, 0.9325, 0.7979], ["O", 0.4684, 0.4059, 0.7709], ["Y", 0.4529, 0.9299, 0.8586], ["Y", 0.133, 0.2708, 0.8076], ["Y", 0.0951, 0.7055, 0.8541], ["O", 0.9155, 0.463, 0.8542], ["O", 0.5504, 0.4047, 0.7001], ["Y", 0.4245, 0.2237, 0.8915], ["O", 0.2032, 0.0856, 0.8993], ["O", 0.6886, 0.2648, 0.7167], ["La", 0.7008, 0.514, 0.8636], ["O", 0.6451, 0.3258, 0.9613], ["O", 0.3624, 0.1707, 0.6528], ["Y", 0.9813, 0.8408, 0.6762], ["O", 0.7308, 0.5351, 0.8114], ["O", 0.2505, 0.9299, 0.8471], ["O", 0.1717, 0.3334, 0.6512], ["O", 0.7478, 0.855, 0.7971], ["O", 0.9955, 0.4882, 0.9579], ["Y", 0.3291, 0.4906, 0.9353], ["Y", 0.8621, 0.4387, 0.804], ["Y", 0.0134, 0.4911, 0.9136], ["O", 0.212, 0.6843, 0.7059], ["Y", 0.7726, 0.8692, 0.7451], ["O", 0.993, 0.356, 0.7006], ["O", 0.7337, 0.6638, 0.7604], ["O", 0.8925, 0.4801, 0.7567], ["O", 0.6231, 0.7943, 0.7092], ["O", 0.6932, 0.015, 0.8532], ["Y", 0.7035, 0.8295, 0.8796], ["O", 0.1367, 0.4491, 0.7711], ["La", 0.0645, 0.7015, 0.7409], ["O", 0.0479, 0.1965, 0.8501], ["Y", 0.264, 0.6348, 0.7962], ["O", 0.5028, 0.0012, 0.9589], ["O", 0.6915, 0.3343, 0.6499], ["Y", 0.3539, 0.339, 0.6755], ["O", 0.9519, 0.8015, 0.8474], ["Y", 0.1001, 0.0297, 0.8588], ["O", 0.0495, 0.8799, 0.7698], ["O", 0.4342, 0.646, 0.7673], ["Y", 0.0043, 0.1657, 0.6793], ["Y", 0.6993, 0.023, 0.8048], ["O", 0.6718, 0.8094, 0.6494], ["O", 0.8135, 0.1391, 0.9596], ["Y", 0.3397, 0.8456, 0.9309], ["Y", 0.5601, 0.604, 0.798], ["O", 0.9898, 0.9975, 0.9599], ["O", 0.8173, 0.1341, 0.6538], ["O", 0.0167, 0.512, 0.6494], ["O", 0.1127, 0.7183, 0.902], ["Y", 0.2927, 0.4078, 0.7462], ["O", 0.4846, 0.7783, 0.8902], ["O", 0.8805, 0.2424, 0.8082], ["O", 0.3343, 0.708, 0.6506], ["O", 0.6493, 0.2779, 0.7785], ["Y", 0.6666, 0.1822, 0.932], ["Y", 0.8862, 0.7602, 0.8018], ["O", 0.8764, 0.2578, 0.9063], ["O", 0.8354, 0.6696, 0.96], ["O", 0.3556, 0.5315, 0.7064], ["O", 0.4983, 0.5076, 0.9626], ["Y", 0.1494, 0.0584, 0.7387], ["Y", 0.9807, 0.152, 0.9318], ["O", 0.4721, 0.0448, 0.9002], ["O", 0.4832, 0.9671, 0.7072], ["O", 0.759, 0.6786, 0.9017]]}, "definitions": "The barrier for holes is the channel's valence edge less the insulator's, and that for electrons is the insulator's conduction edge less the channel's. By our own rule, the glass's valence edge passes over one filled level for every 20 anions, which in oxides usually puts it 0.2 to 0.7 eV under the highest, and with nitrogen can put it further. Its conduction edge passes over up to as many empty levels that are spread over fewer than ten atoms.", "run_times": ["r²SCAN and HSE06 on the channel's crystal (4 atoms): 11 s on 16 vCPUs (Intel Xeon).", "melt, quench and vibrations of the glass with PET-MAD, 6 runs (100 atoms): 885 to 1,551 s each on 4 vCPUs (AMD EPYC, Intel Xeon).", "r²SCAN relaxation of the glass in the DFT code, 6 runs (100 atoms): 104 to 495 s each on 16 vCPUs (AMD EPYC, Intel Xeon).", "levels of the glass in the DFT code, once with HSE06 and twice with dielectric-dependent PBE0, 6 runs (100 atoms): 211 to 516 s each on 16 vCPUs (AMD EPYC, Intel Xeon).", "melt and quench of the insulator on the channel with PET-MAD, 10 runs (277 atoms): 616 to 2,309 s each on 16 vCPUs (AMD EPYC, Intel Xeon).", "r²SCAN relaxation of the stack in the DFT code, 10 runs (367 atoms): 325 to 949 s each on 16 vCPUs (AMD EPYC, Intel Xeon)."]}